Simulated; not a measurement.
{"formula": "K3LiCr2O8", "space_group": "P-3m1", "property": "relaxed structure and formation energy", "method": {"name": "r²SCAN", "program": "dft", "known_error": "On oxides and halides in our tests, it missed measured formation enthalpies by 0.07 eV per atom and volumes by 1% on average. Its competing phases and elements may have used any of our builds. Put on one zero, their energies agreed within 0.13 meV per atom in nine of ten, but about one magnetic run in fifty ended in another state."}, "notes": ["A learned potential took the relaxation's first steps, and DFT finished it. No distortion of lower symmetry was looked for, except any that an order of spins or orbitals brings, so the crystal may be unstable against one.", "The hull is built from a list of measured and predicted phases of these elements, in the same method. Most of those were relaxed by a learned potential and then loosely by DFT, which in a few left the potential's cell as it was.", "In our tests the cohesive energies of 22 transition metals missed by 0.4 eV per atom on average, and a compound carries its elements' errors in proportion.", "A label such as K1 counts that element's sites, in the structure's order.", "The formation energy is relative to bcc K, bcc Li, antiferromagnetic bcc Cr and O₂ molecules.", "Our list of phases has no other structure of this formula, so none was compared.", "In a chromate or an alkali metal's vanadate, the gap in r²SCAN can be too wide, as four were by 15 to 23% in our tests."], "structure": {"cell": {"a": 5.669, "c": 7.371}, "sites": [["K", "1a", 0, 0, 0], ["K", "2d", "1/3", "2/3", 0.3365], ["Li", "1b", 0, 0, 0.5], ["Cr", "2d", "1/3", "2/3", 0.764], ["O", "2d", "1/3", "2/3", 0.9838], ["O", "6i", 0.1762, 0.8238, 0.685]], "relaxed_in": "r²SCAN", "before_relaxation": {"source": "a calculated one, made by putting other elements into a structure from the Materials Project or the Crystallography Open Database and relaxing it with the learned potential PET-OMat", "space_group": "P-3m1", "cell": {"a": 5.786, "c": 7.522}, "sites": [["K", "1a", 0, 0, 0], ["K", "2d", "1/3", "2/3", 0.3303], ["Li", "1b", 0, 0, 0.5], ["Cr", "2d", "1/3", "2/3", 0.76], ["O", "2d", "1/3", "2/3", 0.9779], ["O", "6i", 0.1772, 0.8228, 0.6828]]}}, "values": {"formation_energy_eV_per_atom": -2.144, "energy_above_hull_meV_per_atom": 7, "cohesive_energy_eV_per_atom": 4.56, "band_gap_eV": 3.24, "gap_is_direct": false, "least_direct_gap_eV": 3.25, "density_g_per_cm3": 2.88, "volume_Å3_per_atom": 14.65, "magnetic_order": "none", "dimensions_of_bonding": 3, "is_polar": false, "nearest_neighbours_Å": {"Cr–O": 1.62, "Li–O": 2.2, "K–O": 2.6}, "neighbours": {"K1": "12 O (6 at 2.90 and 6 at 3.28 Å)", "K2": "10 O (1 at 2.60, 6 at 2.84 and 3 at 3.00 Å)", "Li": "6 O at 2.20 Å [LiO₆ octahedron, angles 86 to 94°]", "Cr": "4 O (1 at 1.62 and 3 at 1.65 Å) [CrO₄ tetrahedron]", "O1": "1 Cr at 1.62 Å and 4 K (1 at 2.60 and 3 at 3.28 Å)", "O2": "1 Cr at 1.65 Å, 1 Li at 2.20 Å and 4 K (2 at 2.84, 1 at 2.90 and 1 at 3.00 Å)"}, "shortest_distances_of_other_pairs_Å": {"K–Cr": 3.15, "K–Li": 3.49, "Li–Cr": 3.81}, "lowest_mixture_of_other_formulas": [{"formula": "K2CrO4", "space_group": "Pnma", "share_of_atoms": 0.5, "formation_energy_eV_per_atom": -2.149, "structure_is_from": "the Materials Project"}, {"formula": "KLiCrO4", "space_group": "Pna2_1", "share_of_atoms": 0.5, "formation_energy_eV_per_atom": -2.153, "structure_is_from": "the Materials Project"}], "energy_above_that_mixture_meV_per_atom": 7}, "notes_on_the_results": {"notes": ["Through its 6 O, Li shares corners with 6 Cr. Through its 4 O, Cr shares corners with 3 Li. That count leaves out K.", "No moments survive from a start with parallel spins.", "The band gap is indirect, from Γ to M. The least direct gap lies at M."]}, "run_times": {"relaxation_and_ground_state": ["The learned potential PET-OMat, first guess at the structure, which DFT may not use (14 atoms): 15 s on 4 vCPUs (AMD EPYC).", "r²SCAN single point, 2 runs (14 atoms): 7 s (240 k-points) and 12 s (48 k-points, spin-polarised) on 4 vCPUs (AMD EPYC).", "r²SCAN relaxation (14 atoms, 48 k-points, 6 steps): 7 s on 4 vCPUs (AMD EPYC).", "r²SCAN single point with band energies, 2 runs (14 atoms, 48 k-points): 6 s (bands at 38 k-points) and 7 s (bands at 13 k-points) on 4 vCPUs (AMD EPYC).", "Together these used 3.6 vCPU-minutes."]}}